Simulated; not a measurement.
{"formula": "LiIn", "space_group": "Fd-3m", "property": "the elastic constants, and the bulk, shear and Young's moduli", "method": {"name": "small strains, starting from the crystal as relaxed in PBEsol", "program": "our DFT code", "run_in": "PBEsol", "as_run": ["Our DFT code strained the relaxed crystal, in PBEsol."], "in_general": "The cell is strained slightly along each independent direction, its atoms are relaxed, and the elastic constants are read from the stresses, in the ground state's own method and magnetic order. The moduli are Hill's means for a dense polycrystal at 0 K. They say how a perfect crystal gives at first, and nothing of when it yields or breaks. Our DFT code, VASP or ABINIT gives the forces and stresses, and our own scripts fit the constants to them. Outside our DFT code they also relax the atoms, and they correct VASP's stress for its cutoff."}, "notes": ["Our DFT code strained the relaxed crystal, in PBEsol."], "caution": "Some of these results are doubtful; see the notes after them.", "structure": {"origin_choice": 2, "cell": {"a": 6.779}, "sites": [["Li", "8a", 0.125, 0.125, 0.125], ["In", "8b", 0.375, 0.375, 0.375]], "relaxed_in": "PBEsol", "starting_structure": "a measured one from the Crystallography Open Database"}, "values": {"bulk_modulus_in_GPa": 38, "shear_modulus_in_GPa": 14, "Young's_modulus_in_GPa": 38}, "notes_on_the_results": {"notes": ["Elastic constants in GPa (atoms relaxed under strains of about 2%): C₁₁ = 43.1, C₁₂ = 36.1, C₄₄ = 32.1.", "A polycrystal, by Hill's mean: bulk modulus 38.4 GPa, shear modulus 14.1 GPa, Young's modulus 37.7 GPa, Poisson's ratio 0.34. The crystal is so anisotropic that the mean is only a rough guide, since Reuss's and Voigt's bounds put the shear modulus between 7.5 and 20.7 GPa."]}, "run_times": {"this_calculation": ["Our DFT code, PBEsol relaxation in a fixed cell for the elastic constants, 2 runs (4 atoms, 16×16×16 k-mesh, 3 steps): 11 to 13 s each on 16 vCPUs (Intel Xeon)."]}}